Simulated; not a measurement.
{"formula": "Ta2W2O11", "space_group": "C2", "property": "Pockels effect", "method": {"name": "r²SCAN perturbation theory for χ⁽²⁾, the Raman tensors, the Born charges and the vibrations at Γ, in a clamped cell at 0 K and at low optical frequency", "program": "The DFT code, with our own scripts for combining those by Veithen, Gonze and Ghosez's formula", "known_error": "In our tests of χ⁽²⁾, from which the electrons' part follows, on 17 crystals with gaps over 1.5 eV in r²SCAN, a main entry was typically 15% from the one measured with infrared light and at worst 3 times it, in NaNO₂, and small entries were far rougher."}, "notes": ["The electrons' response keeps r²SCAN's own gap, which is about 2.5 eV on its k-mesh, though a mesh can miss the band edges. The electrons' part of r doesn't rest on the vibrations, and is given for its own best directions.", "Here x lies along a, and z is normal to a and b.", "The values leave out spin–orbit coupling.", "The remaining notes are on the crystal's structure and ground state.", "The gap in r²SCAN is typically 20 to 30% too narrow, by our tests.", "With spin–orbit coupling a gap in r²SCAN is usually too narrow, so it needn't be nearer the real one than the gap without."], "caution": "The crystal's structure or ground state is in some doubt; see the notes after the results.", "values": {"largest_r_pm_per_V": null, "largest_n3r_pm_per_V": null, "largest_n3r_over_the_permittivity_along_the_field_pm_per_V": null, "largest_electrons_part_pm_per_V": 1.63, "refractive_indices_for_light_polarised": {"at θ = 3° from z and φ = 180° from x": 1.893, "along b": 1.924, "at θ = 87° from z and φ = 0° from x": 1.981}}, "structure": {"cell": {"a": 12.588, "b": 7.232, "c": 13.861, "beta": 114.86}, "sites": [["Ta", "4c", 0.2332, 0, 0.2717], ["Ta", "4c", 0.2492, 0.3315, 0.9613], ["W", "2a", 0, 0.1079, 0], ["W", "2b", 0, 0.5818, 0.5], ["W", "4c", 0.2296, 0.2729, 0.4878], ["O", "4c", 0.0904, 0.3635, 0.4727], ["O", "4c", 0.095, 0.2693, 0.9717], ["O", "4c", 0.0976, 0.7361, 0.4765], ["O", "4c", 0.0937, 0.9031, 0.98], ["O", "4c", 0.1058, 0.0885, 0.1491], ["O", "4c", 0.1054, 0.5605, 0.646], ["O", "4c", 0.1995, 0.8343, 0.3528], ["O", "4c", 0.2021, 0.2155, 0.3522], ["O", "4c", 0.2136, 0.5807, 0.9925], ["O", "4c", 0.2201, 0.3408, 0.8185], ["O", "4c", 0.222, 0.0346, 0.5246]], "relaxed_in": "r²SCAN", "starting_structure": "a calculated one from the Alexandria database"}, "ground_state": {"method": "r²SCAN", "program": "dft", "energy_above_hull_meV_per_atom": 111, "magnetic_order": "none"}, "notes_on_the_results": {"notes": ["No r is given. A vibration at Γ is imaginary, at 27i cm⁻¹, so in r²SCAN the crystal would distort, unless zero-point motion or heat holds it. The ions' response is given only at a minimum. That vibration's kinetic energy is 53% O, 26% Ta and 20% W. Moving the atoms along the vibration at 27i cm⁻¹ would lower the space group to P1.", "The remaining notes are on the crystal's structure and ground state.", "Another structure of this formula, one from OQMD in space group R-3m, lies 77 meV per atom below the crystal."]}, "run_times": {"this_property": ["r²SCAN DFPT Raman tensors and χ⁽²⁾ with their ground state (30 atoms, 32 k-points, further k-points of its own for the field's response): 4.9 min on 16 vCPUs (Intel Xeon).", "r²SCAN DFPT Γ-point phonons, permittivity and Born charges with their ground state (30 atoms, 30 k-points, further k-points of its own for the field's response): 4.7 min on 16 vCPUs (Intel Xeon).", "Together these used 2.6 vCPU-hours."]}}